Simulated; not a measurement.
{"formula": "LaSc2Pd3", "space_group": "P4/mmm", "property": "plasma frequency and Fermi velocity", "method": {"name": "r²SCAN", "program": "The DFT code and BoltzTraP2 26.3.1", "known_error": "In our tests on 28 metals, its plasma frequencies missed the measured ones by 13% in the median and were mostly too high, most of all in the magnets Fe and FeSn, at 1.7 and 2.6 times the measured."}, "notes": ["BoltzTraP2 interpolated the bands from 424 irreducible k-points. The sums over the Fermi surface are at 300 K, without spin–orbit coupling. The plasma frequency is Drude's, unscreened. All electrons are taken to have one mean free path λ, which isn't calculated. Correlations that make electrons heavier are left out."], "values": {"plasma_frequency_eV": 4.88, "rms_fermi_velocity_1e5_m_per_s": 4.66, "resistivity_times_mean_free_path_1e-16_ohm_m2": 10.5, "lowest_plasma_frequency_eV": 3.42, "highest_plasma_frequency_eV": 5.47, "resistivity_times_mean_free_path_along_best_axis_1e-16_ohm_m2": 8.89, "resistivity_times_mean_free_path_along_worst_axis_1e-16_ohm_m2": 16.5}, "structure": {"cell": {"a": 3.353, "c": 10.592}, "sites": [["La", "1a", 0, 0, 0], ["Sc", "2g", 0, 0, 0.3455], ["Pd", "1d", 0.5, 0.5, 0.5], ["Pd", "2h", 0.5, 0.5, 0.2087]], "relaxed_in": "r²SCAN", "starting_structure": "a calculated one from the Alexandria database"}, "ground_state": {"method": "r²SCAN", "program": "dft", "energy_above_hull_meV_per_atom": 40, "magnetic_order": "none"}, "notes_on_the_results": {"notes": ["The plasma frequency is 5.47 eV in the ab plane and 3.42 along c, with a root mean square of 4.88. On their own k-mesh, these sums have 0.83 states per eV and atom at the Fermi level.", "The resistivity times λ is 8.89 × 10⁻¹⁶ Ω m² in the ab plane and 16.5 along c, with a harmonic mean of 10.5."]}, "run_times": {"this_property": ["r²SCAN single point with band energies, 2 runs (6 atoms, 392 k-points): 10 s (bands at 72 k-points) and 22 s (bands at 180 k-points) on 4 vCPUs.", "r²SCAN single point with band energies, 3 runs (6 atoms, 392 k-points): from 9 s to 11 s (both of those: bands at 320 k-points) on 16 vCPUs (AMD EPYC), summing to 29 s.", "BoltzTraP2, band interpolation and Boltzmann transport, 3 runs (6 atoms): from 7 s (5 bands, 72 irreducible k-points) to 10 s (5 bands, 180 irreducible k-points) on 4 vCPUs (Intel Xeon), summing to 25 s.", "Together these used 12 vCPU-minutes."]}}